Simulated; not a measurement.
{"title": "On fluorinated bixbyite In₂O₃(111), with 3.4 F per nm², Al(CH₃)₃ hands one CH₃ to one In atom that has 2 already, and leaves with one of the surface's halogen atoms", "sort": "barrier of a ligand exchange", "process": "A model of a step in thermal atomic layer etching. Materials and reagents are varied systematically, so this pair needn't be a known or workable etch.", "equation": "F* + Al(CH₃)₃ → CH₃* + AlF(CH₃)₂", "notation": "A star marks what is bound to the surface. Each gas is the one written molecule, though some would condense or form dimers, as those of Al and Ga do strongly.", "surface": "fluorinated bixbyite In₂O₃(111), with 3.4 F per nm². The reacting atom is one of the top In atoms, chosen for its bonds to F. Before any exchange it has 3 O and 3 F as neighbours, of which no F is terminal. Only paths that hand the ligand to that atom were searched. It already carries 2 CH₃ in place of as many of the surface's F, in the lowest form that a search with the potential and DFT's relaxations found. That state may be metastable, since the learned potential met a form 4.15 eV below its own lowest, in which a ligand broke up or bonded to another atom than a metal's, and which DFT didn't calculate. Before this step the metal atom has already moved 2.7 Å from its site.", "series": [{"series": "On fluorides and fluorinated surfaces, Al(CH₃)₃ hands one CH₃ to a metal atom that has 2 already, and leaves with one of the surface's halogen atoms", "what_changes": "the surface", "here": "fluorinated bixbyite In₂O₃(111), with 3.4 F per nm²"}, {"series": "On fluorinated bixbyite In₂O₃(111), with 3.4 F per nm², Al(CH₃)₃ hands one CH₃ after another to one In atom", "what_changes": "the number that the atom has already", "here": 2}], "method": {"slab": "The slab was cut from the bulk crystal, with 3 trilayers, of which the lowest is held. Some of the top layer's O were each exchanged for two F, at places that were sought with the learned potential PET-MAD and ranked in r²SCAN+rVV10. Its back has the same ending, which is held too. For this record DFT relaxed all but the 43 held atoms of the slab's 132 (In₄₈C₂H₆O₆₆F₁₀), in a periodic cell of 14.32 by 14.32 Å at 120° (1.78 nm²) that is 25 Å high.", "dft": "Plane-wave PAW DFT, with a cutoff of 570 eV (around which the plane waves fade out), a 2×2 mesh of k-points shifted from Γ by 0.5 and 0.5 of a step, Gaussian smearing of 0.02 eV and a dipole correction. Each gas is one molecule in a box, at the same cutoff. Structures were converged on r²SCAN+rVV10's own forces, to 0.03 eV/Å unless a doubt says otherwise, by our optimiser, in which a learned potential only chooses the next point. Each energy is then a single point with a search for lower electronic states, magnetic ones included. The values in HSE06-D3(BJ), rev-vdW-DF2, RPBE and ωB97M-V are such single points on r²SCAN+rVV10's structures, and not those methods' own minima or saddles. RPBE has no dispersion term, so can put a state that dispersion binds, as it does a large adsorbed molecule, far too high.", "search": "Paths were searched with the potential PET-MAD (PET-MAD-S 1.6, learned from r²SCAN without spin), with D3(BJ) added. From 24 choices of reacting atoms it relaxed 230 poses with the bonds half made, tried to climb from 40 of them to saddles, and drove the bonds from 20 other starts, and found 43 paths, repeats included. The choices were of these sorts: Al goes to a bridging F of the same In atom; Al goes to a bridging F that isn't bonded to that In atom. 3 of the lowest paths were then tried in DFT. The record gives one that runs downhill from the gas if there is one, and otherwise the lowest, preferring those without side reactions. Each saddle has a negative curvature in DFT, and was followed down on both sides. A lower path, or another reaction altogether, may exist. Any barrier between the gas and the path's start wasn't searched for in DFT. Where a path's products lie above its saddle, it was ranked mostly by their energy in the potential.", "zero_point_terms": "They are harmonic, from the vibrations of 14 atoms at and around the reacting bonds, with all the others held. None is given for a value whose free molecule isn't wholly among those atoms.", "warnings": "The optimiser's points go through the program's interface for dynamics, which can warn of a trajectory's energy whenever the search jumps to an unrelated structure. A real change of electronic state at a given structure shows against its single point, and is then listed as a doubt."}, "known_errors": ["This sort missed our check against the temperatures at which chlorosilanes begin to exchange Cl for F on fluoride powders, which tests only an order. Over 14 cases, the path's highest point over the free reagent in r²SCAN+rVV10 put 16 of 22 like pairs (73%) in the measured order, where the mark was 75% and chance gives 50%. No other reagent or sort of surface was tested. Si(CH₃)₄, which doesn't react, lay above SiCl₄ on 5 of the 5 fluorides that have both values, where the mark was 5 of 6. No single step's measured barrier was found.", "A search with twice the effort and another seed led DFT to a highest saddle or a product over 0.1 eV lower in 8 of 28 repeated cases (by up to 1.19 eV), and to another sort of outcome in 3. On bare oxides alone, it found a lower one in 4 of 7. A finer k-mesh changed 14 cases' energies by 0.003 eV on average (0.4% of their mean size), and by at most 0.01.", "Molecules and crystals passed our check of the changes between like cases, against measured or tabulated enthalpies, which include the vibrations that these energies lack. r²SCAN+rVV10's mean errors, with their shares of the enthalpies' mean size, were 0.17 eV (5%) for 19 sublimations of halides, 0.10 eV (9%) for 13 gaseous dimers and adducts, 0.31 eV (33%) for 9 gas reactions that each exchange two to four F for Cl (half of it from InF₃ alone) and 0.33 eV (35%) for 4 reactions that form gaseous acetylacetonates. In the first two groups its values mostly lie above the enthalpies. On r²SCAN+rVV10's structures the four shares were 4, 8, 50 and 52% in HSE06-D3(BJ); 11, 10, 39 and 46% in rev-vdW-DF2; 43, 42, 41 and 53% in RPBE; 4, 5, 35 and 24% in ωB97M-V.", "Energies are electronic ones, extrapolated to no smearing, with no zero-point, thermal or entropy terms and no spin–orbit coupling. They hold for this slab and coverage, and the slab's size wasn't varied for this case.", "No deeper bound state was searched for in this case."], "doubts": ["Some of these results are doubtful; see the notes after them."], "reacting_bonds": {"site_and_mechanism": "Al goes to a bridging F of the same In atom", "bonds_to_form": ["C134–In102", "Al133–F121"], "bonds_to_break": ["Al133–C134"], "bonds_free_to_break_or_stay": ["F121–In102"]}, "outcome": "One saddle was found on the path. The step's largest rise is from the path's end to the products apart.", "values": [{"quantity": "barrier", "definition": "The energy of the saddle less that of the adsorbed complex. The path itself starts 0.08 eV above the latter, and no barrier between those two was calculated.", "eV": {"HSE06-D3(BJ)": 0.88, "rev-vdW-DF2": 0.63, "RPBE": 0.26, "ωB97M-V": 0.87}, "zero_point_term_to_add_eV": {"r²SCAN+rVV10": -0.01}}, {"quantity": "saddle's energy from the gas", "definition": "The energy of the saddle less that of the reactants apart. It's negative where the saddle lies below the gas's level.", "eV": {"r²SCAN+rVV10": -1.02, "HSE06-D3(BJ)": -1.13, "rev-vdW-DF2": -0.91, "RPBE": -0.2, "ωB97M-V": -1.05}, "agreement": "The slab's 4 methods with dispersion agree on the sign, and span 0.22 eV, or 22% of r²SCAN+rVV10's value. RPBE, without dispersion, has the same sign as r²SCAN+rVV10."}, {"quantity": "reverse barrier, with further reactions"}, {"quantity": "largest rise, with further reactions"}, {"quantity": "adsorption energy", "definition": "The energy of the adsorbed complex less that of the reactants apart. It's negative where the gas binds. That state is a chemically bound adduct, with Al133–F123 formed. Only places near the reacting sites were searched.", "eV": {"HSE06-D3(BJ)": -2.01, "rev-vdW-DF2": -1.53, "RPBE": -0.46, "ωB97M-V": -1.92}}, {"quantity": "reaction energy, with further reactions"}, {"quantity": "reaction energy before anything leaves, with further reactions"}, {"quantity": "desorption energy of what leaves, with further reactions"}], "rate_constants": {"about": "log₁₀ of rates in s⁻¹ over one saddle at one site, by harmonic transition-state theory. Each takes its method's energies, and r²SCAN+rVV10's quantum vibrations of the atoms that the zero-point terms cover, with those under 50 cm⁻¹ raised to that. The spread is that of the methods with dispersion. It isn't the whole error, since tunnelling, other paths, anharmonic motion and the other atoms' entropy are left out. None is given where a barrier is too low for the theory, or from a molecule that the method binds by under 3kT. They haven't been checked against measurements, and aren't rates of growth or etching.", "tables": [{"of": "From the adsorbed complex over the saddle. The molecule can desorb instead, so this doesn't rank gases by how readily they react. The products lie above this saddle, so the whole step can be far slower.", "rates": [{"celsius": 150, "log10_per_second": {"r²SCAN+rVV10": 1.8, "HSE06-D3(BJ)": 2.3, "rev-vdW-DF2": 5.3, "RPBE": 9.7, "ωB97M-V": 2.5}, "spread_in_decades": 3.5}, {"celsius": 250, "log10_per_second": {"r²SCAN+rVV10": 3.9, "HSE06-D3(BJ)": 4.3, "rev-vdW-DF2": 6.8, "RPBE": 10.3, "ωB97M-V": 4.5}, "spread_in_decades": 2.9}, {"celsius": 350, "log10_per_second": {"r²SCAN+rVV10": 5.3, "HSE06-D3(BJ)": 5.7, "rev-vdW-DF2": 7.8, "RPBE": 10.7, "ωB97M-V": 5.8}, "spread_in_decades": 2.5}]}]}, "notes": ["Where two minima follow each other on the path, the saddle between them wasn't located. They can differ in conformation or in bonding."], "states": {"about": "All of these are r²SCAN+rVV10's, unless a key names another method. An atom's number is its place in the cell, and a bonded neighbour is any atom within about 1.3 times the sum of the covalent radii, which at a saddle can be a mere contact. Energies count from the surface before the step, with any arriving gas far away. An imaginary wavenumber is from DFT's curvature along a direction that the optimiser's model gave, so its size is a lower limit. Stiff vibrations are the harmonic ones above 1300 cm⁻¹, of the atoms around the reacting bonds alone. A slab's gap and edges are those of the whole thin slab at its k-points, surface states and underside included, so they aren't the material's own. Those points omit Γ, so they can overstate even the slab's gap, and serve only to compare states. Where a molecule has no bound empty level, its LUMO is a state of its box. The dipole is the whole cell's, and is positive where its positive end is on top.", "in_order": [{"state": "the surface before the step", "is": "a minimum", "lengths_Å": {"F121–In102": 2.2}, "bonded_neighbours_Å": {"In102": "C125 2.12, C129 2.15, F122 2.18, F121 2.20", "F121": "In102 2.20, In111 2.29, In101 2.38"}, "bader_charges_e": {"In102": 1.49, "F121": -0.79}, "gap_eV": {"r²SCAN+rVV10": 1.83, "HSE06-D3(BJ)": 2.83}, "band_edges_from_the_vacuum_eV": {"r²SCAN+rVV10": {"highest_filled": -6.33, "lowest_empty": -4.5}, "HSE06-D3(BJ)": {"highest_filled": -7.04, "lowest_empty": -4.21}}, "dipole_e_Å": 0.82}, {"state": "the arriving gas", "is": "a molecule of AlC₃H₉", "lengths_Å": {"Al133–C134": 1.95}, "stiff_vibrations_per_cm": [1443, 1446, 3009, 3071, 3098], "bonded_neighbours_Å": {"Al133": "C134 1.95, C138 1.95, C142 1.95", "C134": "H135 1.09, H136 1.09, H137 1.10, Al133 1.95"}, "bader_charges_e": {"Al133": 2.35, "C134": -0.75}, "homo_lumo_gap_eV": {"r²SCAN+rVV10": 5.76, "HSE06-D3(BJ)": 6.42}}, {"state": "the adsorbed complex", "is": "a minimum off the path, the lowest that was found with the gas whole, which may lie at another site", "lengths_Å": {"Al133–C134": 1.98, "Al133–F123": 1.77, "C142–In96": 2.58}, "stiff_vibrations_per_cm": [1460, 1472, 2970, 3027, 3049], "bonded_neighbours_Å": {"In96": "O112 2.11, O95 2.11, O73 2.25, O90 2.30, O93 2.30, C142 2.58", "F123": "Al133 1.77, In109 2.17", "Al133": "F123 1.77, C138 1.96, C134 1.98, C142 2.06", "C134": "H135 1.10, H137 1.10, H136 1.10, Al133 1.98", "C142": "H143 1.09, H145 1.10, H144 1.11, Al133 2.06, In96 2.58"}, "bader_charges_e": {"In96": 1.91, "F123": -0.89, "Al133": 2.44, "C134": -0.77, "C142": -0.73, "sum over the atoms from the gas": 0.13}, "gap_eV": {"r²SCAN+rVV10": 1.63, "HSE06-D3(BJ)": 2.52}, "dipole_e_Å": 0.65, "other_bonds_since_the_reactants": "In96–C142 and F123–Al133 formed, and In105–F123 parted"}, {"state": "the path's start", "is": "a minimum", "energy_eV": -1.86, "lengths_Å": {"C134–In102": 4.31, "Al133–F121": 3.96, "Al133–C134": 1.96, "F121–In102": 2.19}, "other_bonds_since_the_reactants": "In97–C138 and F124–Al133 formed, and In104–F124 parted"}, {"state": "intermediate 1", "is": "a minimum", "energy_eV": -1.37, "lengths_Å": {"C134–In102": 2.48, "Al133–F121": 3.1, "Al133–C134": 2.12, "F121–In102": 2.16}, "other_bonds_since_the_reactants": "In99–F122 and F124–Al133 formed, and In102–F122 and In104–F124 parted"}, {"state": "the saddle", "is": "a saddle", "energy_eV": -1.02, "lengths_Å": {"C134–In102": 2.18, "Al133–F121": 2.78, "Al133–C134": 3.0, "F121–In102": 2.24}, "angles_deg": {"Al133–C134–In102": 92, "F121–In102–C134": 91, "C134–Al133–F121": 66, "In102–F121–Al133": 97}, "imaginary_wavenumber_per_cm": 95, "stiff_vibrations_per_cm": [1450, 1470, 3001, 3074, 3099], "bonded_neighbours_Å": {"In102": "C125 2.15, C134 2.18, C129 2.27, F121 2.24", "F121": "In111 2.13, In102 2.24", "C134": "H136 1.09, H137 1.09, H135 1.10, In102 2.18"}, "bader_charges_e": {"In102": 1.36, "F121": -0.81, "Al133": 2.41, "C134": -0.44}, "gap_eV": {"r²SCAN+rVV10": 1.54, "HSE06-D3(BJ)": 2.31}, "dipole_e_Å": 0.79, "other_bonds_since_the_reactants": "In99–F122 and F124–Al133 formed, and In101–F121, In102–F122 and In104–F124 parted"}, {"state": "the path's end", "is": "a minimum", "energy_eV": -3.39, "lengths_Å": {"C134–In102": 2.13, "Al133–F121": 1.75, "Al133–C134": 7.17, "F121–In102": 7.18}, "stiff_vibrations_per_cm": [1449, 1457, 3041, 3131, 3143], "bonded_neighbours_Å": {"In102": "C134 2.13, C129 2.19, O118 2.16, O112 2.28", "F121": "Al133 1.75, In97 2.19", "Al133": "F121 1.75, F124 1.76, C142 1.95, C138 1.98", "C134": "H136 1.09, H135 1.09, H137 1.09, In102 2.13"}, "bader_charges_e": {"In102": 1.42, "F121": -0.87, "Al133": 2.49, "C134": -0.37}, "gap_eV": {"r²SCAN+rVV10": 1.75, "HSE06-D3(BJ)": 2.6}, "dipole_e_Å": 0.61, "other_bonds_since_the_reactants": "In97–F121, In99–F122, In102–O112, In102–O118, In111–C125 and F124–Al133 formed, and In101–F121, In102–F122, In102–C125, In111–F121 and In111–F124 parted"}, {"state": "the surface after the step", "is": "a minimum", "lengths_Å": {"C134–In102": 2.13}, "stiff_vibrations_per_cm": [1451, 1458, 3039, 3129, 3141], "bonded_neighbours_Å": {"In102": "C134 2.13, C129 2.19, O118 2.15, O112 2.28", "C134": "H136 1.09, H135 1.09, H137 1.09, In102 2.13"}, "bader_charges_e": {"In102": 1.42, "C134": -0.37}, "gap_eV": {"r²SCAN+rVV10": 1.75, "HSE06-D3(BJ)": 2.58}, "band_edges_from_the_vacuum_eV": {"r²SCAN+rVV10": {"highest_filled": -6.31, "lowest_empty": -4.56}, "HSE06-D3(BJ)": {"highest_filled": -6.87, "lowest_empty": -4.29}}, "dipole_e_Å": 0.73, "other_bonds_since_the_reactants": "In99–F122, In102–O112, In102–O118 and In111–C125 formed, and In102–F122 and In102–C125 parted"}, {"state": "the leaving gas", "is": "a molecule of AlC₂H₆F", "lengths_Å": {"Al133–F121": 1.66}, "bonded_neighbours_Å": {"F121": "Al133 1.66"}, "bader_charges_e": {"F121": -0.89, "Al133": 2.41}, "homo_lumo_gap_eV": {"r²SCAN+rVV10": 6.15, "HSE06-D3(BJ)": 6.69}}]}, "structures": {"about": "Positions in Å of the reacting groups and the atoms that hold them, with the vacuum along +z. The minima and saddles are r²SCAN+rVV10's. The slab is periodic in its plane, so two bonded atoms may be printed a cell apart.", "the path's start": "In97 9.23 -3.28 13.11; In101 12.51 -2.99 13.02; In102 14.23 -0.64 15.70; In111 10.97 0.18 13.31; O112 12.35 4.98 13.76; O118 10.88 2.24 14.06; F121 12.48 -1.12 14.48; F122 16.01 -1.30 14.57; F124 9.54 -0.76 14.77; C125 14.22 -2.26 17.06; C129 14.38 1.41 15.07; Al133 8.93 -1.77 16.10; C134 10.47 -2.00 17.29; H135 10.92 -1.03 17.54; H136 10.23 -2.49 18.24; H137 11.24 -2.60 16.80; C138 8.34 -3.67 15.49; H139 9.00 -4.54 15.39; H140 8.04 -3.71 16.55; H141 7.40 -3.88 14.97; C142 7.28 -0.83 16.63; H143 6.44 -0.90 15.93; H144 6.90 -1.22 17.58; H145 7.46 0.24 16.80", "the saddle": "In97 9.27 -3.31 12.96; In101 12.51 -3.04 13.01; In102 13.56 0.13 16.33; In111 10.96 0.24 13.28; O112 12.32 5.00 13.78; O118 10.84 2.29 14.03; F121 12.07 -0.67 14.86; F122 16.34 -1.22 14.44; F124 9.38 -0.59 14.96; C125 14.52 -1.71 16.89; C129 14.71 1.63 15.07; Al133 9.90 -0.74 16.59; C134 12.00 1.27 17.34; H135 11.26 1.66 16.62; H136 11.49 0.78 18.17; H137 12.49 2.16 17.76; C138 10.76 -2.41 17.06; H139 11.05 -2.99 16.19; H140 11.65 -2.26 17.67; H141 10.08 -3.02 17.66; C142 8.75 0.40 17.66; H143 7.73 0.01 17.62; H144 9.05 0.45 18.71; H145 8.72 1.42 17.28", "the path's end": "In97 9.26 -3.31 13.05; In101 12.52 -3.11 12.95; In102 11.86 3.74 15.73; In111 10.99 0.14 13.49; O112 12.32 5.01 13.89; O118 10.88 2.63 14.16; F121 9.01 -2.94 15.19; F122 16.32 -1.23 14.46; F124 7.91 -0.53 15.27; C125 11.57 -0.47 15.47; C129 13.78 2.71 15.67; Al133 7.85 -2.05 16.16; C134 10.54 4.82 17.01; H135 9.57 4.88 16.52; H136 10.45 4.33 17.97; H137 10.92 5.83 17.16; C138 6.12 -2.97 15.87; H139 6.24 -3.73 15.07; H140 5.76 -3.54 16.74; H141 5.32 -2.27 15.60; C142 8.54 -1.75 17.96; H143 8.55 -2.67 18.54; H144 9.56 -1.37 17.94; H145 7.94 -1.03 18.51"}, "notes_on_the_results": {"doubts": ["Intermediate 1 lies 0.49 eV above the path's start. No path up to it was converged, so a higher saddle may lie there.", "By the path's end, In102–C125 parted too. The equation doesn't show that, and the energies include it.", "By the surface after the step, In99–F122 and In111–C125 formed too. The equation doesn't show that, and the energies include it."]}, "run_times": ["search for low forms with the learned potential PET-MAD and D3(BJ), 3 runs (129 to 135 atoms): 1,270 to 2,471 s each on 16 vCPUs (AMD EPYC, Intel Xeon).", "r²SCAN+rVV10 relaxation, with the learned potential PET-MAD choosing the steps, 14 runs (126 to 145 atoms): 103 to 844 s each on 16 vCPUs (AMD EPYC, Intel Xeon, Intel Xeon 6975P-C, Intel Xeon Platinum 8124M).", "r²SCAN+rVV10 single point, with a search for lower electronic states, 18 runs (126 to 145 atoms): 194 to 864 s each on 16 vCPUs (AMD EPYC, Intel Xeon, Intel Xeon 6975P-C, Intel Xeon Platinum 8124M).", "search for a molecule's low forms with the learned potential OrbMol-v2, 2 runs (10 to 13 atoms): 18 s each on 8 vCPUs (AMD EPYC).", "search for the step's paths with the learned potential PET-MAD and D3(BJ) (145 atoms): 6,555 s on 16 vCPUs (AMD EPYC).", "r²SCAN+rVV10 relaxation of a molecule in the DFT code, with the learned potential PET-MAD choosing the steps, 3 runs (10 to 13 atoms): 21 to 46 s each on 8 vCPUs (AMD EPYC, AMD EPYC 9755).", "r²SCAN+rVV10 single point of a molecule in the DFT code, with a search for lower electronic states, 5 runs (10 to 13 atoms): 26 to 50 s each on 8 vCPUs (AMD EPYC).", "r²SCAN+rVV10 search for saddles and their ends in the DFT code, with the learned potential PET-MAD choosing the steps (145 atoms): 4,342 s on 16 vCPUs (AMD EPYC).", "rev-vdW-DF2 single point of a molecule in the DFT code, with a search for lower electronic states, 4 runs (10 to 13 atoms): 19 to 33 s each on 8 vCPUs (AMD EPYC, Intel Xeon).", "RPBE single point of a molecule in the DFT code, with a search for lower electronic states, 4 runs (10 to 13 atoms): 11 to 19 s each on 8 vCPUs (AMD EPYC).", "HSE06-D3(BJ) single point of a molecule in the DFT code, with a search for lower electronic states, 4 runs (10 to 13 atoms): 29 to 46 s each on 8 vCPUs (AMD EPYC, Intel Xeon).", "ωB97M-V single point of a molecule in the DFT code, with a search for lower electronic states, 2 runs (10 to 13 atoms): 97 to 118 s each on 8 vCPUs (AMD EPYC, Intel Xeon).", "rev-vdW-DF2 single point, with a search for lower electronic states, 4 runs (126 to 135 atoms): 174 to 289 s each on 16 vCPUs (AMD EPYC, Intel Xeon).", "RPBE single point, with a search for lower electronic states, 4 runs (126 to 135 atoms): 143 to 239 s each on 16 vCPUs (AMD EPYC, Intel Xeon).", "HSE06-D3(BJ) single point, with a search for lower electronic states (132 atoms): 812 s on 32 vCPUs (Intel Xeon).", "ωB97M-V single point, with a search for lower electronic states (132 atoms): 4,038 s on 32 vCPUs (Intel Xeon).", "rev-vdW-DF2 single points on 4 structures in the DFT code, with a search for lower electronic states (145 atoms): 1,409 s on 16 vCPUs (AMD EPYC 9755).", "RPBE single points on 4 structures in the DFT code, with a search for lower electronic states (145 atoms): 810 s on 16 vCPUs (Intel Xeon).", "HSE06-D3(BJ) single points on 4 structures in the DFT code, with a search for lower electronic states (145 atoms): 205 s on one H100.", "ωB97M-V single points on 4 structures in the DFT code, with a search for lower electronic states (145 atoms): 484 s on one H100.", "r²SCAN+rVV10 force constants by finite differences in the DFT code, 5 runs (132 to 145 atoms): 1,802 to 4,585 s each on 16 vCPUs (AMD EPYC, AMD EPYC 9755).", "r²SCAN+rVV10 force constants by finite differences in the DFT code, 2 runs (10 to 13 atoms): 140 to 324 s each on 8 vCPUs (AMD EPYC, Intel Xeon).", "HSE06-D3(BJ) single point, with a search for lower electronic states, 3 runs (126 to 135 atoms): 31 to 46 s each on one H200.", "ωB97M-V single point, with a search for lower electronic states, 3 runs (126 to 135 atoms): 99 to 114 s each on one H200.", "r²SCAN+rVV10 relaxation of a molecule in the DFT code, with the learned potential OrbMol-v2 choosing the steps, 2 runs (10 to 13 atoms): 20 to 28 s each on 16 vCPUs (AMD EPYC).", "a run of the DFT code that needed more memory, 2 runs (10 to 13 atoms): 31 to 49 s each on 8 vCPUs (AMD EPYC).", "ωB97M-V single point of a molecule in the DFT code, with a search for lower electronic states, 2 runs (10 to 13 atoms): 19 s each on one H200."]}